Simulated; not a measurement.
{"formula": "NaPuSnCl6", "space_group": "P-31c", "property": "effective masses", "method": {"name": "r²SCAN+rVV10 without spin–orbit coupling or phonons, as the bare bands' conductivity masses, averaged over each edge's carriers at 300 K", "program": "The DFT code and BoltzTraP2 26.3.1"}, "notes": ["A carrier's mass is the harmonic mean over directions.", "The distance to the next band is the least at one k-point, among the states within 0.1 eV of the edge.", "The masses are averaged over magnetic domains.", "A density-of-states mass is that of one band with both spins which would hold as many carriers.", "The moments are held in their order, which a real crystal may have lost at 300 K. Another order, even of nearly the same energy, can halve or double a heavy mass.", "Values are capped at 50 mₑ. A heavier mass is only rough, and the interpolation's noise can make it far too light.", "In reality an actinide's 5f bands are much changed by spin–orbit coupling and by correlation, which are left out, so the figures for any edge that is made of them are only a rough guide.", "The remaining notes are on the crystal's structure and ground state.", "A partly filled 5f shell has several states in r²SCAN, and a calculation can end in one that is up to 0.1 eV per atom above the lowest, with another gap and another ranking of the magnetic orders.", "r²SCAN puts the filled 5f levels of plutonium too high and the empty ones too low, so the real gap may be much wider than r²SCAN's, as it was by 1.5 to 2 eV in our tests of three dioxides.", "With spin–orbit coupling a gap in r²SCAN+rVV10 is usually too narrow, so it needn't be nearer the real one than the gap without.", "r²SCAN+rVV10 can choose the wrong magnetic order, or give one to a crystal that really has none."], "caution": "Some of these results are doubtful; see the notes after them.", "values": {"electron_mass_mₑ": 27, "electron_masses_by_direction_mₑ": {"in the ab plane": 24, "along c": 35}, "electron_density_of_states_mass_mₑ": 10, "effective_density_of_conduction_states_at_300_K_per_cm3": 8e+20, "conduction_bottom_at": "M", "distance_to_the_next_conduction_band_of_its_spin_eV": 0.0, "distance_to_the_conduction_bottom_of_the_other_spin_eV": 1.53, "hole_mass_mₑ": "over 50", "hole_masses_by_direction_mₑ": {"in the ab plane": "over 50", "along c": "over 50"}, "hole_density_of_states_mass_mₑ": 26, "effective_density_of_valence_states_at_300_K_per_cm3": 3.2e+21, "valence_top_at": "M", "distance_to_the_next_valence_band_of_its_spin_eV": 0.0, "distance_to_the_valence_top_of_the_other_spin_eV": 0.96}, "structure": {"cell": {"a": 6.975, "c": 12.109}, "sites": [["Na", "2c", "1/3", "2/3", 0.25], ["Pu", "2d", "2/3", "1/3", 0.25], ["Sn", "2b", 0, 0, 0], ["Cl", "12i", 0.0033, 0.345, 0.626]], "relaxed_in": "r²SCAN+rVV10", "starting_structure": "a calculated one from the Alexandria database"}, "ground_state": {"method": "r²SCAN+rVV10", "program": "dft", "energy_above_hull_meV_per_atom": 63, "magnetic_order": "ferromagnetic", "kind_of_order_is_decided_in_this_method": false}, "notes_on_the_results": {"notes": ["Holes, whose edge lies at M: 2000 mₑ in the ab plane and 7100 along c, with a harmonic mean of 2600. Their density-of-states mass, that of one band with both spins which would hold as many carriers as all their valleys do, is 25.5 mₑ. Two bands of one spin meet at the edge, to within 5 meV. The other spin's edge lies about 0.96 eV lower.", "The gap of these bands, 1.08 eV, is well under HSE06's, 3.27, so their edges may be other states than the real ones, or have other shapes.", "A check of the slopes at some points suggests that the interpolation makes the electrons about 12% too heavy.", "The remaining notes are on the crystal's structure and ground state.", "The ground state's moments on plutonium are the spins alone, without the orbital moments that spin–orbit coupling brings. The real moments on plutonium, and their order, may be quite different, or they may vanish.", "The magnetic order is undecided, since the lowest states are too close to rank with confidence.", "A distortion to a lower symmetry strains the crystal by up to 0.6% and shifts atoms by up to 0.01 Å, which is averaged out in the structure that is given."], "on_the_method": {"known_error": "We have no test on magnets or on bands as narrow as its electrons' and holes', whose masses depend strongly on the functional, and whose real carriers often hop as small polarons."}}, "run_times": {"this_property": ["r²SCAN+rVV10 single point with band energies, 4 runs (18 atoms, 75 k-points, spin-polarised): from 50 s (bands at 34 k-points) to 6.3 min (bands at 320 k-points) on 16 vCPUs, summing to 13 min.", "BoltzTraP2, band interpolation and Boltzmann transport (18 atoms, 10 bands, 109 irreducible k-points): 3 s on 4 vCPUs (Intel Xeon).", "Together these used 3.6 vCPU-hours."]}}